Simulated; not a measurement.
{"formula": "Sc3Fe", "space_group": "Immm", "property": "magnetic ground state among collinear orders", "method": {"name": "r²SCAN", "program": "dft", "known_error": "On metals of V to Ni other than oxides and halides in our tests, it told rightly whether a magnet has a net moment or is an antiferromagnet in 82 of 96, made strong magnets' net moments 14% too large on average, and gave moments to 13 of 22 that have no magnetic order. Its competing phases and elements may have used any of our builds. Put on one zero, their energies agreed within 0.13 meV per atom in nine of ten, but about one magnetic run in fifty ended in another state."}, "notes": ["The moments are spins alone, and a site's is that within a sphere whose radius is about 0.4 of its atom's shortest bond.", "A label such as Sc2 counts that element's sites, in the structure's order.", "r²SCAN puts the magnetic metals Cr, Fe and Co too low in energy beside many of their compounds, so one that has been made can seem unstable, most of all where that element is among its competing phases.", "Plain r²SCAN's moments in the antiferromagnetic metals that we tested were about right where the measured ones are large, but 1 to 2 μB too high where those are about 2 μB or less. Plain r²SCAN also gives moments, small or large, to many metals that have no magnetic order."], "caution": "Some of these results are doubtful; see the notes after them.", "structure": {"cell": {"a": 3.286, "b": 5.006, "c": 9.978}, "sites": [["Sc", "2a", 0, 0, 0], ["Sc", "4j", 0.5, 0, 0.2963], ["Fe", "2c", 0.5, 0.5, 0]], "relaxed_in": "r²SCAN", "starting_structure": "a calculated one from the Alexandria database"}, "values": {"magnetic_order": "antiferromagnetic", "kind_of_order_is_decided_in_this_method": true, "net_moment_μB_per_formula_unit": 0.0, "site_moments_μB": {"Sc2": [0.34, -0.34], "Fe": [2.03, -2.03]}, "list_of_orders": [{"order": "the ground state's order (spins opposed in none of the Fe–Fe pairs at 3.30 Å, all at 5.06 Å and half at 5.80 Å)", "energy_meV_per_magnetic_atom": -27}, {"order": "parallel spins on Fe", "energy_meV_per_magnetic_atom": 0}, {"order": "spins opposed in none of the Fe–Fe pairs at 3.30 Å, none at 5.06 Å and all at 5.80 Å", "energy_meV_per_magnetic_atom": 34}, {"order": "spins opposed in half of the Fe–Fe pairs at 3.30 Å, all at 5.06 Å and half at 5.80 Å", "energy_meV_per_magnetic_atom": 96}, {"order": "spins opposed in all of the Fe–Fe pairs at 3.30 Å, all at 5.06 Å and half at 5.80 Å", "energy_meV_per_magnetic_atom": 137}]}, "ground_state": {"method": "r²SCAN", "program": "dft", "energy_above_hull_meV_per_atom": 123}, "notes_on_the_results": {"notes": ["By their coarse meshes of k-points, the list's energies can be several meV off.", "Another structure of this formula, one built by analogy in space group Pnma, lies 27 meV per atom below the crystal.", "Spins are parallel out to 3.29 Å, and opposed in all of the Fe–Fe pairs at 5.01 Å and in half at 5.82 Å. The spins form alternating (011) layers, 4.5 Å apart.", "This is the lowest state found from 14 collinear starts. The list's distances and energies, per Fe, are from rougher runs with fewer k-points, on the structure relaxed from parallel spins. With the two compared states relaxed and with the full k-points, this state lies 36 meV per Fe below the state whose large Fe spins are parallel. The list leaves out further states, from +110 up.", "In its magnetic order, a distortion strains the crystal by up to 0.7% and shifts atoms by up to 0.02 Å, which is averaged out in the structure that is given."]}}